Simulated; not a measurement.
{"material": "amorphous Hf₇₈Y₁₅Zr₇ oxide", "nominal_atomic_percent": {"Hf": 26.67, "O": 65.81, "Y": 5.13, "Zr": 2.39}, "how_its_cells_were_made": "The learned potential PET-MAD-S 1.6 cooled 6 melts of about 101 atoms (starting temperature 4300 to 4500 K) at 96 to 300 K/ps, with its pressure corrected to DFT's, to 45% of their starting temperature, and then to 300 K in a few ps. VASP, in r²SCAN+rVV10 without spin, then relaxed each glass's atoms and volume at 0 K. Springs kept the hot anions from pairing. So fast a quench leaves more disorder than a real glass has, and the composition may really crystallise or unmix.", "cell": "Number 3 of 6. One cell's values scatter about the glass's.", "atoms_in_the_cell": {"Hf": 27, "O": 67, "Y": 6, "Zr": 2}, "structure": {"method": "A learned potential's quench, last relaxed in r²SCAN+rVV10 by our DFT code.", "cubic_cell_side_angstrom": 10.937, "positions_angstrom": {"Hf": [[10.62, 0.76, 7.42], [7.19, 7.2, 9.41], [1.93, 0.05, 9.64], [4.68, 6.3, 0.77], [8.43, 2.91, 5.1], [7.06, 5.68, 3.15], [5.11, 3.32, 6.08], [9.19, 9.67, 10.08], [1.5, 2.42, 4.67], [7.23, 1.36, 7.86], [8.68, 4.45, 8.01], [2.41, 10.47, 5.93], [4.23, 2.5, 9.67], [8.47, 10.41, 5.08], [10.89, 8.37, 7.57], [2.92, 0.49, 2.11], [1.58, 3.33, 0.64], [4.44, 3.28, 2.28], [1.08, 4.15, 8.32], [10.18, 0.49, 2.48], [8.19, 6.76, 5.84], [1.84, 6.11, 2.56], [9.77, 3.95, 2.33], [4.48, 6.11, 5.0], [7.13, 4.15, 10.94], [5.24, 0.62, 4.61], [10.38, 6.43, 10.23]], "O": [[0.27, 4.45, 10.39], [7.78, 3.01, 9.31], [5.95, 5.73, 10.17], [8.85, 1.21, 3.8], [5.26, 2.39, 7.94], [4.34, 10.55, 6.32], [10.59, 3.3, 4.2], [3.22, 4.8, 1.4], [4.79, 1.36, 2.74], [4.4, 5.05, 6.7], [7.33, 9.15, 10.07], [1.11, 0.52, 3.04], [9.49, 0.08, 0.63], [5.73, 7.98, 0.77], [10.14, 7.27, 6.11], [7.6, 8.69, 6.13], [8.13, 7.23, 3.84], [3.01, 9.16, 9.38], [8.48, 5.51, 9.96], [8.51, 3.11, 0.96], [3.45, 10.38, 3.91], [3.41, 6.76, 10.24], [6.78, 0.2, 6.14], [0.97, 1.77, 10.09], [5.52, 8.06, 8.54], [2.5, 2.71, 2.92], [0.06, 10.12, 8.92], [4.72, 4.17, 4.05], [6.15, 10.75, 8.48], [7.51, 6.16, 7.67], [1.78, 5.85, 7.42], [8.94, 1.28, 6.32], [1.81, 8.76, 6.7], [10.82, 2.31, 1.46], [3.62, 1.99, 5.43], [9.59, 9.71, 3.45], [1.32, 3.52, 6.35], [3.19, 2.06, 0.69], [1.63, 10.17, 0.6], [0.88, 7.58, 9.36], [1.8, 0.5, 7.65], [8.79, 5.7, 1.78], [9.51, 8.07, 0.33], [0.71, 6.96, 0.96], [10.29, 2.82, 8.14], [3.85, 0.61, 9.62], [3.12, 7.57, 1.82], [2.69, 3.75, 9.53], [5.56, 2.87, 0.11], [10.41, 5.48, 8.25], [4.57, 7.84, 6.03], [8.06, 3.97, 3.48], [6.46, 10.07, 3.91], [8.86, 0.55, 8.86], [9.97, 9.93, 6.53], [0.22, 6.6, 3.63], [9.24, 7.92, 8.79], [6.39, 2.29, 4.79], [6.6, 5.62, 5.13], [2.56, 5.87, 4.43], [0.72, 4.57, 2.03], [7.33, 3.28, 6.82], [4.18, 10.15, 1.19], [0.76, 0.79, 5.52], [5.97, 4.77, 1.64], [5.23, 6.73, 3.12], [9.18, 4.77, 5.96]], "Y": [[5.15, 9.74, 10.19], [5.01, 8.89, 2.72], [3.31, 7.23, 8.02], [0.5, 5.56, 5.56], [9.75, 7.7, 2.47], [9.71, 2.07, 10.37]], "Zr": [[5.84, 9.34, 6.92], [2.12, 8.2, 0.08]]}}, "density": {"method": "The volume that VASP's r²SCAN+rVV10 gave after the learned potential's quench.", "known_error": "It was 4% from the measured density (root mean square) in 45 oxide glasses and dense films.", "g_per_cm3": 8.39}, "thermal_conductivity": {"method": "Calculated by the harmonic theory of Allen and Feldman, in r²SCAN+rVV10 without spin, by our plane-wave PAW DFT code. That relaxed the cell's atoms again at its volume, to 0.003 eV/Å, and found its force constants by perturbation theory, at 500 eV and Γ. They were interpolated to 4×4×4 wavevectors, with the long-ranged forces of the Born charges. A mode's diffusivity sums its couplings to the others by the heat flux, and we gave that sum's delta function a Gaussian's standard deviation of 1.1 meV, which is four spacings of the lower half of the modes. The modes have Bose–Einstein statistics, and the structure is frozen at every temperature. Anharmonicity, the long free paths of sound waves, any electrons' heat and a film's interfaces are left out.", "known_error": "It usually reads low, and it failed its check on films. For about 55 bulk oxide glasses at room temperature, it gave a median 0.8 of the measured value, and 0.65 to 1.1 for eight in ten. About a quarter of those were measured as diffusivities, which we multiplied by our own heat capacities. For 19 oxide and nitride films the median was 0.8 too, but that range was 0.5 to 1.6, and it predicted the changes between one laboratory's films no better than assuming none. In–Zn and In–Ga–Zn oxides read 0.45 to 0.75, and no oxide of Hf or Zr could be checked. Other temperatures are nearly unchecked, and the cold values can be much lower still, as Si₃N₄'s was at 100 K.", "at_300_k_w_per_m_k": 0.841, "along_x_y_and_z_at_300_k_w_per_m_k": [0.861, 0.814, 0.848], "by_temperature_w_per_m_k": {"100 K": 0.413, "150 K": 0.572, "200 K": 0.692, "250 K": 0.779, "300 K": 0.841, "400 K": 0.918, "500 K": 0.961, "600 K": 0.987}}, "dielectric_response": {"method": "Perturbation theory in r²SCAN+rVV10 by our DFT code, on a shifted 2×2×2 mesh, with the ions' part from the harmonic modes at Γ. One soft mode can dominate that part in a cell.", "known_error": "These weren't themselves checked against measurements. In 356 oxide cells both constants were a median 2% above those of a method in VASP, whose static constant erred by about 25% against measured oxides. That one was 1.6 to 1.8 times too high for five of nine films with much La or Zr, and only 0.4 to 0.6 of the four highest measured constants, those of Nb₂O₅, SrTa₂O₆, LaLuO₃ and a bismuth borate.", "electronic_dielectric_constant": 4.26, "static_dielectric_constant": 19.1, "mean_born_charges_e": {"Hf": 4.95, "O": -2.49, "Y": 3.9, "Zr": 4.85}}, "notes_on_the_results": {"remarks": ["2 of the 6 melts showed Bragg peaks at first, and ended amorphous only when cooled again, faster."]}, "run_times": ["r²SCAN+rVV10 relaxation, perturbation theory with a field and Allen–Feldman sums in our DFT code (102 atoms): 904 s on 16 vCPUs (AMD EPYC)."]}